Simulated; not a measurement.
{"formula": "CuSc5Se8", "space_group": "F-43m", "property": "core-level binding energy in X-ray photoemission", "of": {"line": "Se 3d5/2"}, "method": {"name": "HSE06 without the valence electrons' spin–orbit coupling, with a core electron taken out of one atom in a supercell of 56 atoms, and the valence electrons relaxed (ΔSCF)", "program": "dft", "known_error": "In our tests without moments, this calculation in HSE06 put 15 measured lines of elements past Ti too low by 0.4 to 2.8 eV, so only differences between one element's crystals should be set against measurements."}, "notes": ["The hole leaves the supercell charged. The DFT code adds 0.23 eV for its periodic images, with the electrons' permittivity of 8.1 that it gives in r²SCAN.", "Counted from the valence band's top, an energy tells as much of that top as of the atom's charge, and a spectrum that is counted from the Fermi level would lie higher.", "The sites of Se are numbered as the structure lists them, and a value without a site is the mean over its atoms.", "The energies are the calculation's own, with no measured line to set their scale. In the supercell, the DFT code's search for a lower state of the electrons was off. Satellites, vibrations and surfaces are left out.", "The remaining notes are on the crystal's structure and ground state.", "r²SCAN puts Cu's and Ag's filled d levels too high, so such a compound's gap is typically 0.6 to 1.1 eV too narrow, and can close."], "values": {"binding_energy_from_the_valence_band_top_eV": 52.36, "binding_energy_from_the_valence_band_top_by_site_eV": {"Se1": 52.53, "Se2": 52.2}, "counted_from": "the valence band's top"}, "structure": {"cell": {"a": 11.087}, "sites": [["Cu", "4a", 0, 0, 0], ["Sc", "4c", 0.25, 0.25, 0.25], ["Sc", "16e", 0.6307, 0.6307, 0.6307], ["Se", "16e", 0.3832, 0.3832, 0.3832], ["Se", "16e", 0.8719, 0.8719, 0.8719]], "relaxed_in": "r²SCAN", "starting_structure": "a calculated one from the Alexandria database"}, "ground_state": {"method": "r²SCAN", "program": "dft", "energy_above_hull_meV_per_atom": 49, "magnetic_order": "none"}, "notes_on_the_results": {"notes": ["The same calculation in plain r²SCAN gives a mean of 53.76 eV. Part of that difference is the core's own, and alike in all of the element's crystals."]}, "run_times": {"this_property": ["HSE06 single point (14 atoms, 32 k-points): 89 s on 16 vCPUs (Intel Xeon).", "r²SCAN DFPT permittivity and Born charges with their ground state (14 atoms, 5×5×5 k-mesh, further k-points of its own for the field's response): 21 s on 16 vCPUs (Intel Xeon).", "pydefect, image-charge correction: 2 s on 4 vCPUs (AMD EPYC).", "HSE06 ΔSCF core-level binding energy from a ground state and a spin-polarised core-hole run, 2 runs (56 atoms, 2×2×2 k-mesh): 19 to 26 min each on 32 vCPUs (AMD EPYC).", "r²SCAN single point (14 atoms, 32 k-points): 12 s on 4 vCPUs (Intel Xeon).", "r²SCAN ΔSCF core-level binding energy from a ground state and a spin-polarised core-hole run, 2 runs (56 atoms, 2×2×2 k-mesh): 3.1 min each on 16 vCPUs (Intel Xeon).", "Together these used 26 vCPU-hours."]}}